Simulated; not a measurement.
{"formula": "Ca2Cu3O5", "space_group": "Immm", "property": "phonon spectrum", "method": {"name": "harmonic phonons by finite displacements in r²SCAN", "program": "Our DFT code for the forces and phonopy 4.13 for the interpolation, with our own scripts for the force constants and sums", "known_error": "In our tests of r²SCAN, 11 of 136 crystals with a measured structure had an imaginary mode, and in 7 crystals whose lowest mode was at 20i to 73i cm⁻¹, VASP's lay within 9 cm⁻¹ of it."}, "notes": ["The force constants are from frozen waves at 9 distinct wavevectors, on a superlattice that is at least 9 Å across.", "Its magnetic state has less symmetry than its space group, as has any distortion that comes with it, which can split modes, and where it makes two kinds of one named point, the softer is listed.", "The LO–TO splitting is from Born charges and ε∞ found by perturbation theory in our DFT code with PBEsol+U, on the crystal as relaxed in PBEsol+U, with a U of 7 eV on Cu, so the longitudinal modes and the highest frequency are less sure than the rest.", "The optical frequencies at Γ are without the shift of the longitudinal modes.", "The zone's boundary is listed only where a wave doubles the cell.", "A negative frequency is an imaginary one.", "Wavevectors q are in the reciprocal axes of the conventional cell.", "The remaining notes are on the crystal's structure and ground state.", "r²SCAN can choose the wrong magnetic order, or give one to a crystal that really has none."], "caution": "Some of these results are doubtful; see the notes after them.", "values": {"has_imaginary_modes": true, "most_imaginary_frequency_cm-1": -176, "most_imaginary_at": "q = (0, 1/2, 1/2)", "highest_frequency_cm-1": 648, "optical_frequencies_at_gamma_cm-1": [-172, -160, 85, 94, 136, 152, 154, 173, 176, 210, 213, 214, 214, 227, 240, 245, 246, 312, 325, 334, 350, 423, 566, 570, 590, 594, 621], "highest_longitudinal_frequency_at_gamma_cm-1": 648, "frequencies_at_zone_boundary_cm-1": {"q = (0, 1/2, 1/2)": [-176, -174, 115, 128, 140, 146, 162, 166, 170, 171, 181, 183, 189, 192, 199, 215, 245, 272, 291, 292, 316, 325, 340, 442, 454, 475, 508, 551, 599, 601], "q = (0, 0, 1)": [-173, -158, 48, 52, 83, 86, 105, 123, 132, 135, 170, 184, 187, 205, 216, 217, 221, 248, 254, 269, 311, 325, 338, 409, 436, 566, 572, 586, 615, 622], "q = (1/2, 1/2, 0)": [66, 75, 128, 134, 165, 180, 182, 195, 201, 205, 206, 255, 265, 266, 273, 295, 296, 299, 305, 311, 318, 325, 326, 378, 407, 447, 506, 539, 588, 589], "q = (1/2, 0, 1/2)": [70, 72, 109, 136, 138, 158, 160, 163, 165, 179, 186, 198, 222, 274, 274, 300, 316, 321, 328, 340, 341, 349, 368, 376, 387, 545, 576, 584, 594, 596]}, "dispersion_cm-1": {"(ζ, 0, 0)": {"ζ = 0": [-160, -57, 0, 0, 0, 85, 113, 136, 152, 154, 176, 204, 210, 213, 214, 214, 227, 240, 245, 312, 325, 334, 350, 414, 423, 566, 570, 590, 594, 621], "ζ = 1/2*": [70, 72, 110, 136, 136, 157, 162, 162, 173, 176, 179, 201, 221, 273, 276, 300, 313, 326, 328, 334, 341, 357, 364, 375, 388, 545, 576, 584, 594, 596], "ζ = 1": [-173, -158, 48, 52, 83, 86, 105, 123, 132, 135, 170, 184, 187, 205, 216, 217, 221, 248, 254, 269, 311, 325, 338, 409, 436, 566, 572, 586, 615, 622]}, "(0, ζ, 0)": {"ζ = 0": [-172, -160, 0, 0, 0, 85, 94, 136, 153, 154, 173, 176, 210, 213, 214, 227, 227, 240, 245, 246, 312, 334, 350, 354, 423, 566, 574, 594, 621, 648], "ζ = 1/2*": [-175, -175, 115, 131, 133, 152, 160, 165, 169, 172, 181, 182, 189, 191, 202, 215, 239, 279, 290, 293, 309, 331, 339, 442, 455, 475, 508, 551, 599, 601], "ζ = 7/12*": [-177, -172, 112, 117, 132, 154, 155, 157, 172, 172, 179, 179, 191, 195, 209, 224, 241, 270, 283, 295, 299, 332, 333, 439, 459, 472, 511, 559, 602, 603], "ζ = 1": [-173, -158, 48, 52, 83, 86, 105, 123, 132, 135, 170, 184, 187, 205, 216, 217, 221, 248, 254, 269, 311, 325, 338, 409, 436, 566, 572, 586, 615, 622]}, "(0, 0, ζ)": {"ζ = 0": [-172, -160, 0, 0, 0, 85, 94, 136, 152, 154, 173, 176, 213, 214, 214, 219, 227, 240, 246, 260, 312, 325, 350, 396, 432, 566, 570, 590, 621, 637], "ζ = 1/2*": [-173, -159, 26, 43, 66, 72, 101, 122, 136, 171, 176, 180, 181, 209, 216, 220, 224, 247, 249, 265, 311, 325, 343, 404, 433, 566, 571, 588, 622, 627], "ζ = 1": [-173, -158, 48, 52, 83, 86, 105, 123, 132, 135, 170, 184, 187, 205, 216, 217, 221, 248, 254, 269, 311, 325, 338, 409, 436, 566, 572, 586, 615, 622]}}, "density_of_states": {"bin_width_cm-1": 40, "percent_of_modes": [1, 4, 4, 8, 16, 11, 11, 12, 6, 2, 4, 3, 2, 3, 5, 5, 0], "percent_imaginary": 3.4}, "mean_frequency_cm-1": null, "zero_point_energy_meV_per_atom": null, "vibrational_entropy_J_per_K_mol_atoms": null, "isochoric_heat_capacity_J_per_K_mol_atoms": null}, "structure": {"cell": {"a": 3.154, "b": 3.844, "c": 18.49}, "sites": [["Ca", "4i", 0, 0, 0.3965], ["Cu", "2a", 0, 0, 0], ["Cu", "4i", 0, 0, 0.2087], ["O", "2d", 0.5, 0, 0.5], ["O", "4i", 0, 0, 0.1031], ["O", "4j", 0.5, 0, 0.2904]], "relaxed_in": "r²SCAN", "starting_structure": "a calculated one from the Open Quantum Materials Database"}, "ground_state": {"method": "r²SCAN", "program": "our DFT code", "energy_above_hull_meV_per_atom": 62, "magnetic_order": "antiferromagnetic"}, "notes_on_the_results": {"notes": ["There are imaginary modes at 6 of the 9 wavevectors that were calculated. The lowest calculated mode is 176i cm⁻¹ at q = (0, 1/2, 1/2). It has 64% of its kinetic energy on O and 36% on Cu, and moves the atoms mostly along a. O moves furthest. So the crystal would distort at 0 K, unless zero-point motion prevents it. Heat can make such a structure stable, which harmonic phonons can't show.", "The sums over the modes don't count as values, since they need every mode to be real. With every imaginary mode, which is 3.4% of all, taken as a real one of the same size, the sums over the zone give a mean frequency of 283 cm⁻¹, a zero-point energy of 52.6 meV per atom, and at 298 K an entropy of 23.4 and a heat capacity of 20.9 J/(K·mol of atoms).", "The forces are those of its calculated antiferromagnetic order at 0 K.", "The dispersion's lines are in the reciprocal axes of the conventional cell, and run from Γ up to the wave that doubles the primitive cell. A point with * is interpolated, which is least sure for the lowest branches, and can make a real mode imaginary. At ζ = 0 the longitudinal modes have their shift for that direction. On a superlattice under 10 Å across, a low mode with * can be off by half or more, as one was in our test of HfVGe. A mode with * that lies below the lowest calculated one may be the interpolation's own error. The moments make some equivalent directions unlike. Each line is only one of those, and its indices don't say which.", "The remaining notes are on the crystal's structure and ground state.", "Another structure of this formula, one built by analogy in space group Cmmm, lies 34 meV per atom below the crystal.", "Without a U, the gap in r²SCAN of a compound with moments on an open d shell can be several times too narrow."]}, "run_times": {"this_property": ["Our DFT code, r²SCAN single point, 120 runs (spin-polarised): from 28 s (20 atoms, 320 k-points) to 4.8 min (40 atoms, 160 k-points) on 16 vCPUs, summing to 3.4 h.", "Our DFT code, PBEsol+U single point, 4 runs (20 atoms, spin-polarised): from 10 s (48 k-points) to 13 s (36 k-points, light settings) on 4 vCPUs (AMD EPYC), summing to 47 s.", "Our DFT code, PBEsol+U single point, 2 runs (20 atoms, spin-polarised): 16 s (216 k-points) and 20 s (240 k-points) on 16 vCPUs (AMD EPYC).", "Our DFT code, PBEsol+U search for the lowest filling of the orbitals, 2 runs (20 atoms, 12 k-points, spin-polarised, light settings): 9 to 11 s each on 4 vCPUs (AMD EPYC).", "Our DFT code, PBEsol+U relaxation (20 atoms, 108 k-points, spin-polarised, 6 steps): 19 s on 16 vCPUs (AMD EPYC).", "Our DFT code, PBEsol+U single point with band energies, 2 runs (20 atoms, 216 k-points, spin-polarised): 29 s (bands at 36 k-points) and 44 s (bands at 186 k-points) on 16 vCPUs (AMD EPYC).", "Our DFT code, PBEsol+U DFPT permittivity and Born charges with their ground state (20 atoms, 100 k-points, further k-points of its own for the field's response, spin-polarised): 2.1 min on 16 vCPUs (AMD EPYC).", "phonopy, phonon spectrum and thermal properties from given force constants (10 atoms): 6 s on 4 vCPUs (AMD EPYC).", "phonopy, phonon density of states from given force constants (10 atoms): 4 s on 4 vCPUs (AMD EPYC).", "phonopy, phonon dispersion from given force constants (10 atoms): 2 s on 4 vCPUs (AMD EPYC).", "Together these used 56 vCPU-hours."]}}